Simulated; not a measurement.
{"formula": "Ca3Sn2O7", "space_group": "Cmcm", "property": "Seebeck coefficient against doping and temperature", "of": {"carriers": "holes"}, "method": {"name": "Boltzmann equation at a constant relaxation time, on HSE06's bands with spin–orbit coupling", "program": "The DFT code and BoltzTraP2 26.3.1", "known_error": "In our only tests with gaps over 1 eV in r²SCAN, on three oxides and TiCoSb, whose gaps reach 2.2 eV, it fell short of all 14 measured coefficients, typically by a third. Our tests had bands that were fitted to HSE06's levels at fewer k-points. Our checks add no k-points between the lines that a note describes, so a value can occasionally be off by several times what they show, above all where many bands cross near an edge, as in a supercell."}, "notes": ["Each mass is that of one parabolic band with as many holes and the same conductivity or Seebeck coefficient.", "While one sign of carrier conducts, the coefficient depends on how the relaxation time changes with energy, and not on its length. The second set of values has scattering in proportion to the density of states, which in doped crystals missed measurements by more, nearly always falling short, and sometimes had the wrong sign.", "Doping only moves the Fermi level in the static crystal's bands, which is crude at 10²¹ per cm³. Phonon drag and polarons are left out, and whether the crystal can be so doped or so heated isn't calculated.", "The remaining notes are on the crystal's structure and ground state.", "The gap in r²SCAN is typically 20 to 30% too narrow, by our tests."], "caution": "Some of these results are doubtful; see the notes after them.", "structure": {"cell": {"a": 19.688, "b": 5.682, "c": 5.629}, "sites": [["Ca", "4c", 0, 0.2271, 0.25], ["Ca", "8g", 0.1911, 0.2401, 0.25], ["Sn", "8g", 0.1005, 0.7465, 0.25], ["O", "4c", 0, 0.6396, 0.25], ["O", "8e", 0.0765, 0, 0], ["O", "8e", 0.3753, 0, 0], ["O", "8g", 0.2002, 0.8415, 0.25]], "relaxed_in": "r²SCAN", "starting_structure": "a guess, made by putting other elements into another crystal's structure, and relaxing or resizing it with learned potentials"}, "values": {"net_doping_per_cm3": [1e+18, 1e+19, 1e+20, 1e+21], "seebeck_coefficient_microvolt_per_K": {"300 K": [625, 428, 235, 84], "600 K": [729, 530, 334, 158], "900 K": [799, 601, 404, 218]}, "seebeck_coefficient_with_scattering_by_density_of_states_microvolt_per_K": {"300 K": [577, 379, 182, 34], "600 K": [662, 464, 267, 85], "900 K": [722, 524, 326, 136]}, "seebeck_coefficient_by_axis_microvolt_per_K": {"a": {"300 K": [723, 523, 318, 105], "600 K": [811, 613, 415, 233], "900 K": [890, 691, 494, 303]}, "b": {"300 K": [582, 383, 187, 62], "600 K": [731, 533, 342, 207], "900 K": [842, 643, 448, 272]}, "c": {"300 K": [637, 439, 246, 87], "600 K": [725, 527, 330, 144], "900 K": [783, 585, 387, 197]}}, "conductivity_over_relaxation_time_1e18_per_ohm_m_s": {"300 K": [0.012, 0.12, 1.1, 7.7], "600 K": [0.0075, 0.075, 0.73, 6.0], "900 K": [0.0052, 0.052, 0.51, 4.5]}, "conductivity_over_relaxation_time_by_axis_1e18_per_ohm_m_s": {"a": {"300 K": [0.00049, 0.005, 0.055, 0.65], "600 K": [0.00062, 0.0062, 0.062, 0.64], "900 K": [0.00064, 0.0065, 0.065, 0.65]}, "b": {"300 K": [0.008, 0.079, 0.7, 2.6], "600 K": [0.0041, 0.041, 0.39, 3.0], "900 K": [0.0032, 0.032, 0.31, 2.9]}, "c": {"300 K": [0.026, 0.26, 2.5, 20], "600 K": [0.018, 0.18, 1.7, 14], "900 K": [0.012, 0.12, 1.2, 10]}}, "fermi_level_below_the_valence_band_top_eV": {"300 K": [-0.13, -0.07, -0.01, 0.09], "600 K": [-0.33, -0.21, -0.09, 0.05], "900 K": [-0.56, -0.38, -0.2, -0.01]}, "conductivity_mass_in_electron_masses": {"300 K": [2.4, 2.5, 2.6, 3.7], "600 K": [3.7, 3.8, 3.8, 4.7], "900 K": [5.4, 5.4, 5.5, 6.2]}, "seebeck_mass_in_electron_masses": {"300 K": [2.8, 2.8, 2.8, 3.0], "600 K": [3.1, 3.1, 3.1, 3.3], "900 K": [3.6, 3.6, 3.6, 3.7]}, "highest_power_factor_over_relaxation_time_1e10_W_per_m_K2_s": {"300 K": 7.0, "600 K": 15, "900 K": 21}, "doping_at_that_power_factor_per_cm3": {"300 K": 3e+20, "600 K": 9e+20, "900 K": 1e+21}, "seebeck_coefficient_at_that_power_factor_microvolt_per_K": {"300 K": 157, "600 K": 163, "900 K": 218}, "gap_of_these_bands_eV": 4.24}, "ground_state": {"method": "r²SCAN", "program": "dft", "energy_above_hull_meV_per_atom": 58, "magnetic_order": "none"}, "notes_on_the_results": {"notes": ["HSE06's levels were calculated at every k-point. A rough fit to them, from r²SCAN's bands, served only to choose the first of those k-points.", "The bands have a gap of 4.24 eV, against a gap of 3.34 eV in r²SCAN with spin–orbit coupling.", "Within 0.3 eV of their top, the valence bands have maxima at Γ (one valley), at a point near k = (0, 0.53, 0) (2 valleys, 0.12 eV lower), at the zone-boundary point k = (0.5, 0.5, 0.5) (one valley, 0.22 eV lower), at the zone-boundary point k = (0.5, 0.5, 0) (one valley, 0.25 eV lower) and further off at other points. Here k is in the reciprocal axes of the conventional cell. Valleys with a barrier of under 15 meV between them count as one. Where two bands cross, the interpolation can make the crossing look like a valley.", "The sums count the calculated bands' states within 1.2 eV of the band edges, with BoltzTraP2's limit on the Fermi function's argument (fd._FD_XMAX) set to 60. For the second set, our script finds the mean squared velocity at each energy in bins of 0.005 meV, on up to eight randomly shifted k-meshes.", "BoltzTraP2 interpolated the bands from 448 k-points that symmetry leaves distinct, and misses further points near the edges by about 1 meV. The crystal's lattice planes lie up to 9.8 Å apart, so each k-point near a band edge was put on a line of 16 across the zone, at right angles to those planes. As a check, the sums were repeated with lines of half as many, and with a Fourier series that is smoother from one line to the next, each time with other random shifts. That changes the given tables of Seebeck coefficients and conductivities by 4% or less, with a coefficient's size taken as at least 86 μV/K and at most 500.", "The values without an axis are for grains of all orientations side by side. It can conduct under 5% as well along a as it does at best, so the coefficient there is of little use.", "The highest power factor is sought among the dopings of 10¹⁷ to 10²¹ per cm³ that give the coefficient the carriers' own sign, and leave the Fermi level within 0.5 eV of the gap. At 900 K it is still rising at one of those limits.", "The remaining notes are on the crystal's structure and ground state.", "Another structure of this formula, one from the Materials Project in space group Cmc2_1, lies 33 meV per atom below the crystal."]}, "run_times": {"this_property": ["r²SCAN+SOC single point with band energies, 4 runs (24 atoms, 32 k-points): from 17 s (bands at 6 k-points) to 60 s (bands at 61 k-points) on 16 vCPUs, summing to 2.5 min.", "Gaussian-process model of a hybrid's correction to the bands, 4 runs: 1 to 2 s each on 4 vCPUs (AMD EPYC), summing to 7 s.", "HSE06+SOC single point with band energies, 6 runs (24 atoms, 15 k-points, light settings): from 47 s (bands at 6 k-points) to 92 s (bands at 9 k-points) on 32 vCPUs (AMD EPYC), summing to 6.0 min.", "HSE06+SOC single point with band energies, 11 runs (24 atoms, 15 k-points, light settings): from 7.5 min to 34 min (both of those: bands at 44 k-points) on 32 vCPUs (Intel Xeon), summing to 2.7 h.", "BoltzTraP2, band interpolation and Boltzmann transport, 3 runs (24 atoms, 20 bands): from 31 s to 45 s (both of those: 448 irreducible k-points) on 4 vCPUs (Intel Xeon), summing to 1.9 min.", "BoltzTraP2, band interpolation and search for valleys (24 atoms, 20 bands, 95 irreducible k-points): 2 s on 4 vCPUs (Intel Xeon).", "Together these used 92 vCPU-hours."]}}